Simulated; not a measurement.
{"formula": "K3NaW2O8", "space_group": "C2/c", "property": "effective masses", "method": {"name": "r²SCAN without spin–orbit coupling or phonons, as the bare bands' conductivity masses, averaged over each edge's carriers at 300 K", "program": "The DFT code and BoltzTraP2 26.3.1", "known_error": "We have no test on bands as narrow as its holes', whose masses depend strongly on the functional, and whose real carriers often hop as small polarons, while in our tests the electrons' masses of 12 semiconductors were 8% off HSE06's."}, "notes": ["A carrier's mass is the harmonic mean over directions.", "The distance to the next band is the least at one k-point, among the states within 0.1 eV of the edge.", "A density-of-states mass gives the effective density of states at 300 K, and can lie under the conductivity mass where a band isn't parabolic.", "Values are capped at 50 mₑ. A heavier mass is only rough, and the interpolation's noise can make it far too light.", "Coordinates of k are in the reciprocal axes of the conventional cell.", "The remaining notes are on the crystal's structure and ground state.", "In a wide-gap oxide of Ti, V, Nb, Ta, Mo or W, the gap in r²SCAN is typically 0 to 15% below the measured edge of absorption, by our tests."], "caution": "Some of these results are doubtful; see the notes after them.", "structure": {"cell": {"a": 10.406, "b": 6.04, "c": 15.212, "beta": 90.62}, "sites": [["K", "4e", 0, 0.066, 0.25], ["K", "8f", 0.173, 0.4726, 0.9155], ["Na", "4a", 0, 0, 0], ["W", "8f", 0.1613, 0.4751, 0.6391], ["O", "8f", 0.0721, 0.2257, 0.6243], ["O", "8f", 0.0795, 0.3111, 0.0801], ["O", "8f", 0.1759, 0.4401, 0.2505], ["O", "8f", 0.1858, 0.0529, 0.4116]], "relaxed_in": "r²SCAN", "starting_structure": "a measured one from the Crystallography Open Database"}, "values": {"electron_mass_mₑ": 2.8, "electron_masses_by_direction_mₑ": {"at 11° from a": 2.2, "along b": 2.6, "at 11° from the normal to the ab plane": 4.7}, "electron_density_of_states_mass_mₑ": 2.5, "effective_density_of_conduction_states_at_300_K_per_cm3": 9.7e+19, "conduction_bottom_at": "Γ", "distance_to_the_next_conduction_band_eV": 0.09, "hole_mass_mₑ": 13, "hole_masses_by_direction_mₑ": {"at 3° from the normal to the bc plane": 8.1, "along b": 10, "at 3° from c": "over 50"}, "hole_density_of_states_mass_mₑ": 19, "effective_density_of_valence_states_at_300_K_per_cm3": 2e+21, "valence_top_at": "near k = (0, 0.14, 0)", "distance_to_the_next_valence_band_eV": 0.0}, "ground_state": {"method": "r²SCAN", "program": "dft", "energy_above_hull_meV_per_atom": 4, "magnetic_order": "none"}, "notes_on_the_results": {"notes": ["Holes, whose edge lies at a point near k = (0, 0.14, 0): 8.13 mₑ at 3° from the normal to the bc plane, 10.2 along b and 54 at 3° from c, with a harmonic mean of 12.5. Their density-of-states mass, with all bands and valleys, is 18.8 mₑ. At the edge's own wavevector, the next band lies 0.04 eV lower. Among the states within 0.1 eV of the edge, that vertical distance falls to zero.", "HSE06 puts the valence top at Γ, so the holes' masses may differ from these."]}, "run_times": {"this_property": ["r²SCAN single point with band energies, 6 runs (28 atoms, 24 k-points): from 9 s (bands at 12 k-points) to 69 s (bands at 320 k-points) on 16 vCPUs (AMD EPYC), summing to 4.1 min.", "r²SCAN single point with band energies (28 atoms, 24 k-points, bands at 1 k-point): 18 s on 4 vCPUs (AMD EPYC).", "BoltzTraP2, band interpolation and Boltzmann transport (28 atoms, 23 bands, 529 irreducible k-points): 23 s on 4 vCPUs (AMD EPYC).", "Together these used 68 vCPU-minutes."]}}